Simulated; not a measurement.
{"title": "The residual resistivity of amorphous Cu2Al3", "composition, at.%": {"Cu": 40.0, "Al": 60.0}, "the perfect crystal": "Cu2Al3 (D513), P-3m1 (164)", "series": ["The residual resistivity of amorphous Cu–Al", "The residual resistivity of Cu2Al3 (D513) as it loses its order", "The residual resistivity of amorphous aluminides"], "method": "The Kubo–Greenwood formula, summed by our own script on the levels and velocities of plane-wave PAW DFT in VASP 6.6.1, in r²SCAN, PBEsol and LDA, all on structures that PBEsol relaxed at 400 eV on 2×2×2 k-points. Each method has one self-consistent run on each cell, on 8 other inequivalent k-points, at 400 eV, with a Gaussian smearing of 0.1 eV and the PBE PAW datasets Al and Cu. The runs have no spin, and no moments were tried. A periodic cell conducts perfectly by itself, so each one's conductivity, as a mean over directions, was summed with an added scattering rate η of 0.1 to 0.5 eV (a Lorentzian's half width), and fitted to 1/(ρ + aη) + cη. The result is the cells' mean ρ, and the extrapolation is our own. The atoms are at rest, so it leaves out phonons, as well as grain boundaries, surfaces, spin–orbit coupling and localisation beyond the cell.", "structures found by": "Three glasses of 140 atoms in a cube were quenched on the learned potential PET-MAD-XS, which has no spin, with every mass set to 40 u. Each random packing was held at 2400 K for 4 ps, cooled to 720 K at a fixed volume, in 20 ps, and then further at zero pressure. The learned potential PET-MAD relaxed its atoms, and PBEsol then relaxed those and its volume. That is a far faster quench than any real one, and a deposited film may be less dense, differently ordered, partly crystalline or of several phases.", "our tests": "We haven't tested the size of the glass's cell, or the speed of its quench.", "lab check": "This method missed its lab check on glasses. r²SCAN (or PBEsol, for one with moments) was off by a factor of 1.5 on average, where our limit for passing is 1.35, against the measured resistivities of 14 amorphous alloys of transition metals with Si, Al or N. It was too low for 12 of them, and sevenfold too low for the richest in Si. It also put two of Ti with Si in the wrong order, among three pairs that differ only in composition. All were of two elements, only one had N, and none had Cu, Ru, Rh, Ir, B, C, O or two transition metals.", "results": {"r²SCAN": {"the residual resistivity, in µΩ·cm": 60.5, "the same from each cell alone, µΩ·cm": [64.6, 47.9, 69.0], "the same from η of 0.2 to 0.6 eV, µΩ·cm": 65.4, "states at the Fermi level, per eV and atom": 0.29, "the perfect crystal's states there": 0.16, "energy over the perfect crystal, eV per atom": 0.111}, "PBEsol": {"the residual resistivity, in µΩ·cm": 54.6, "the same from each cell alone, µΩ·cm": [58.7, 43.1, 61.8], "the same from η of 0.2 to 0.6 eV, µΩ·cm": 59.0, "states at the Fermi level, per eV and atom": 0.31, "the perfect crystal's states there": 0.21, "energy over the perfect crystal, eV per atom": 0.081}, "LDA": {"the residual resistivity, in µΩ·cm": 52.9, "the same from each cell alone, µΩ·cm": [57.1, 41.7, 60.1], "the same from η of 0.2 to 0.6 eV, µΩ·cm": 57.4, "states at the Fermi level, per eV and atom": 0.31, "the perfect crystal's states there": 0.22, "energy over the perfect crystal, eV per atom": 0.091}}, "the methods' range, as % of their mean": 14, "each element's rough share of the states at the Fermi level within the atoms' spheres, in r²SCAN, %": {"Cu": 64, "Al": 36}, "the relaxed cells, in PBEsol": {"density, g/cm³": 4.84, "the perfect crystal's density, g/cm³": 4.76, "swelling over the perfect crystal with as many atoms, % by volume (unsure by 0.5 points or more)": -1.6, "shortest and typical distance from an atom of the first element to the nearest of the second, Å": {"Cu–Cu": [2.41, 2.52], "Cu–Al": [2.35, 2.46], "Al–Al": [2.58, 2.71]}}, "the first cell": {"vectors, Å": [[12.597, 0.0, 0.0], [0.0, 12.597, 0.0], [0.0, 0.0, 12.597]], "atoms, Å": [["Al", 8.65, 11.26, 0.88], ["Al", 1.24, 12.09, 9.47], ["Al", 12.07, 4.33, 9.15], ["Al", 3.29, 12.45, 11.39], ["Al", 11.5, 6.25, 11.11], ["Al", 6.83, 2.69, 8.67], ["Al", 10.19, 6.39, 7.23], ["Al", 5.13, 11.2, 7.19], ["Al", 6.57, 7.3, 1.5], ["Al", 10.62, 2.34, 2.04], ["Al", 9.16, 10.17, 3.55], ["Al", 3.7, 6.82, 1.48], ["Al", 5.73, 0.96, 4.86], ["Al", 10.12, 11.31, 6.05], ["Al", 3.63, 8.8, 8.04], ["Al", 10.84, 4.8, 0.74], ["Al", 10.67, 7.92, 3.15], ["Al", 4.09, 2.52, 11.05], ["Al", 12.06, 10.45, 4.13], ["Al", 3.12, 5.96, 8.18], ["Al", 7.23, 5.45, 9.49], ["Al", 2.08, 3.43, 4.27], ["Al", 1.94, 9.64, 10.39], ["Al", 4.12, 3.25, 8.44], ["Al", 8.2, 10.36, 10.75], ["Al", 1.78, 5.65, 5.64], ["Al", 8.57, 3.2, 0.14], ["Al", 12.18, 2.56, 4.41], ["Al", 11.61, 8.74, 6.48], ["Al", 12.35, 11.24, 7.39], ["Al", 0.58, 1.99, 10.03], ["Al", 0.16, 0.2, 2.66], ["Al", 10.2, 11.56, 9.17], ["Al", 8.33, 1.73, 3.68], ["Al", 5.05, 8.1, 3.5], ["Al", 5.88, 9.6, 9.45], ["Al", 0.73, 8.1, 1.76], ["Al", 8.73, 6.2, 11.98], ["Al", 2.43, 11.01, 6.91], ["Al", 9.04, 6.09, 4.56], ["Al", 10.11, 3.85, 5.58], ["Al", 2.36, 10.21, 4.0], ["Al", 5.16, 0.51, 9.28], ["Al", 2.14, 4.2, 10.14], ["Al", 4.67, 4.1, 0.88], ["Al", 8.83, 8.72, 6.01], ["Al", 6.25, 2.09, 1.89], ["Al", 6.4, 3.69, 4.34], ["Al", 1.96, 8.36, 6.03], ["Al", 3.99, 7.71, 10.59], ["Al", 6.6, 1.02, 11.94], ["Al", 5.14, 11.52, 0.85], ["Al", 0.53, 11.36, 12.31], ["Al", 1.37, 6.91, 10.17], ["Al", 11.72, 1.96, 7.25], ["Al", 5.64, 5.19, 7.23], ["Al", 9.31, 0.38, 11.47], ["Al", 11.2, 10.1, 1.5], ["Al", 5.86, 6.32, 11.79], ["Al", 0.48, 1.56, 0.25], ["Al", 6.6, 7.06, 5.59], ["Al", 8.51, 4.1, 2.67], ["Al", 9.38, 3.91, 8.46], ["Al", 7.87, 11.02, 7.64], ["Al", 3.22, 9.5, 1.47], ["Al", 2.51, 12.24, 1.39], ["Al", 8.9, 8.66, 0.79], ["Al", 7.94, 2.43, 6.17], ["Al", 10.22, 12.52, 3.38], ["Al", 11.66, 6.21, 5.11], ["Al", 6.21, 9.07, 12.18], ["Al", 6.43, 3.7, 11.32], ["Al", 9.16, 1.03, 7.98], ["Al", 1.62, 3.12, 7.28], ["Al", 1.01, 5.76, 0.38], ["Al", 3.71, 1.13, 6.76], ["Al", 0.42, 6.58, 7.7], ["Al", 9.42, 8.88, 8.69], ["Al", 6.93, 12.1, 2.9], ["Al", 6.64, 10.12, 4.83], ["Al", 4.31, 5.35, 3.89], ["Al", 0.69, 5.77, 3.1], ["Al", 1.97, 0.71, 4.59], ["Al", 12.39, 8.73, 11.79], ["Cu", 11.02, 7.37, 0.75], ["Cu", 6.65, 0.59, 7.29], ["Cu", 3.28, 5.66, 11.93], ["Cu", 4.31, 9.4, 5.54], ["Cu", 6.98, 9.74, 2.04], ["Cu", 10.75, 2.28, 12.13], ["Cu", 2.09, 1.92, 2.25], ["Cu", 8.01, 4.88, 6.54], ["Cu", 7.96, 8.08, 3.67], ["Cu", 10.07, 4.28, 10.87], ["Cu", 9.01, 6.39, 1.93], ["Cu", 4.82, 10.55, 3.14], ["Cu", 4.37, 0.41, 2.88], ["Cu", 5.6, 2.79, 6.53], ["Cu", 11.76, 0.22, 10.94], ["Cu", 7.58, 7.88, 10.31], ["Cu", 8.43, 1.0, 1.29], ["Cu", 0.94, 10.5, 2.05], ["Cu", 3.72, 11.05, 9.34], ["Cu", 4.75, 5.05, 9.96], ["Cu", 10.9, 4.61, 3.25], ["Cu", 8.43, 2.41, 10.41], ["Cu", 1.25, 0.62, 7.13], ["Cu", 6.41, 9.06, 7.11], ["Cu", 10.94, 0.09, 0.85], ["Cu", 3.89, 11.85, 5.08], ["Cu", 4.07, 1.51, 0.66], ["Cu", 5.85, 11.43, 11.08], ["Cu", 12.21, 4.46, 6.74], ["Cu", 11.67, 7.92, 9.24], ["Cu", 12.16, 0.14, 5.22], ["Cu", 5.44, 7.22, 8.68], ["Cu", 12.19, 10.36, 9.91], ["Cu", 0.97, 9.13, 8.12], ["Cu", 12.59, 3.93, 11.61], ["Cu", 10.77, 2.11, 9.58], ["Cu", 2.23, 8.0, 12.3], ["Cu", 7.82, 7.11, 7.78], ["Cu", 2.81, 1.31, 9.16], ["Cu", 7.59, 0.06, 9.69], ["Cu", 0.33, 8.15, 4.24], ["Cu", 6.79, 5.87, 3.4], ["Cu", 10.0, 1.31, 5.51], ["Cu", 3.63, 4.13, 6.11], ["Cu", 9.51, 6.38, 9.57], ["Cu", 4.28, 2.9, 3.16], ["Cu", 2.68, 7.33, 3.84], ["Cu", 9.98, 8.37, 11.11], ["Cu", 0.26, 3.65, 1.87], ["Cu", 10.5, 10.74, 11.76], ["Cu", 2.24, 3.35, 12.58], ["Cu", 4.09, 6.87, 5.98], ["Cu", 7.05, 4.95, 0.88], ["Cu", 2.64, 4.59, 2.11], ["Cu", 7.97, 12.29, 5.22], ["Cu", 3.98, 9.97, 11.71]]}, "run_times": ["melting and quenching, on the learned potential PET-MAD-XS, 3 runs (140 atoms): 879 to 918 s each on 4 vCPUs (Intel Xeon).", "relaxations with the learned potential PET-MAD, and not DFT, 4 runs (140 to 200 atoms): 23 to 72 s each on 4 vCPUs (Intel Xeon).", "PBEsol relaxation, in VASP, 4 runs (140 to 200 atoms): 349 to 1,319 s each on 32 vCPUs (AMD EPYC, Intel Xeon).", "r²SCAN single point with optical matrix elements, in VASP, 6 runs (140 to 200 atoms): 713 to 3,001 s each on 32 vCPUs (AMD EPYC).", "PBEsol single point with optical matrix elements, in VASP, 6 runs (140 to 200 atoms): 383 to 1,929 s each on 32 vCPUs (AMD EPYC, Intel Xeon).", "LDA single point with optical matrix elements, in VASP, 6 runs (140 to 200 atoms): 467 to 1,344 s each on 32 vCPUs (AMD EPYC, Intel Xeon)."]}